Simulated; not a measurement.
{"formula": "Mg2RuIn", "space_group": "Imm2", "property": "orbital make-up of the electronic states", "method": {"name": "r²SCAN, with Löwdin's projections of the states", "program": "our DFT code", "known_error": "In our tests on 61 crystals, our DFT code and VASP agreed within 0.05 eV on a centre and 1 point on a share nine times in ten, but another choice of orbitals often changes a share by 10 to 60% of itself, and typically moves a centre by 0.1 eV, or by 0.3 for an early metal's d and 0.7 for a metal's p."}, "notes": ["Our DFT code projects the states on free atoms' orbitals, made orthogonal by Löwdin's method, and our own script averages over energy, so counts and shares are approximate.", "A shell's centre is the mean energy of the middle 80% of its filled states, over all its element's atoms, and its marks are the means around their 10% and 90% points. Its count includes its share of the bonds, so a formally empty shell has one too.", "Energies are from the Fermi level, and states are counted down to −12 eV, or −17 for In 5s and In 5p. A shell may have gaps between its marks, so its centre is a mean and needn't be a level. Weight in a distant band can pull a mark far out, and the centre too.", "Densities of states are of both spins, and are converged to about 5%, except beside narrow peaks and in dips. Those at the Fermi level are averaged over about 0.1 eV, so beside a steep edge they take in its tail.", "The rest of the states lies in shells that aren't named, such as most elements' outer s, or in no orbital, as between the atoms. Most metals' empty p shells aren't projected on, so their neighbours' counts and shares take in part of that weight.", "These states are calculated without spin–orbit coupling, which would split In 5p."], "structure": {"cell": {"a": 3.535, "b": 4.422, "c": 8.966}, "sites": [["Mg", "2a", 0, 0, 0], ["Mg", "2b", 0, 0.5, 0.2343], ["Ru", "2a", 0, 0, 0.5009], ["In", "2b", 0, 0.5, 0.7616]], "relaxed_in": "r²SCAN", "starting_structure": "a calculated one from the Alexandria database"}, "values": {"filled_shells": {"Ru 4d": {"electrons_per_atom": 7.9, "centre_eV": -1.73, "lower_mark_eV": -3.3, "upper_mark_eV": -0.8}, "In 5s": {"electrons_per_atom": 1.4, "centre_eV": -6.31, "lower_mark_eV": -8.3, "upper_mark_eV": -2.7}, "In 5p": {"electrons_per_atom": 3.0, "centre_eV": -3.0, "lower_mark_eV": -5.8, "upper_mark_eV": -0.8}}, "states_at_the_fermi_level_per_eV_per_atom": 0.22, "mean_states_per_eV_per_atom_in_ranges_from_the_fermi_level": {"−1.5 to 0 eV": 0.72, "−0.3 to 0 eV": 0.25, "0 to 0.3 eV": 0.26, "0 to 1.5 eV": 0.35}, "shares_at_the_fermi_level_percent": {"Ru 4d": 57, "In 5p": 20, "In 5s": 4, "the rest": 19}, "states_at_the_fermi_level_per_eV_per_atom_of_its_element": {"Ru 4d": 0.51, "In 5s": 0.034, "In 5p": 0.18}}, "ground_state": {"method": "r²SCAN", "program": "our DFT code", "energy_above_hull_meV_per_atom": 37, "magnetic_order": "none"}, "notes_on_the_results": {"notes": ["Within 1.5 eV of the Fermi level the density of states, per eV and atom and averaged over about 0.1 eV, is highest (1.52) at the lower end of that range. Within 1.5 eV of the Fermi level it is lowest (0.22) at the Fermi level."]}, "run_times": {"this_property": ["Our DFT code, r²SCAN single point with density of states (4 atoms, 11×11×11 k-mesh, 20×20×20 k-mesh for the density of states): 26 s on 16 vCPUs (AMD EPYC)."]}}